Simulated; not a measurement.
{"series": "A molecule breaks one of a surface atom's bonds (the etchant: H₂O; the proton's relay: H₂O; the surface: Ge(100)-(2×1), with one H on each dimer atom; the site: 1; the atom's end groups at first: (OH); the kind of bond: one to the solid; the earlier steps' gas: H₂O)", "what_changes": "the number of earlier steps on that atom, and where an atom has unlike bonds the one that breaks", "about": "These values are gathered from the members' own records, and the series may have further members that aren't given here. A pair of members is compared in the methods that have both. The methods disagree on it if two put it in opposite orders, each by more than any stated margin, and it's otherwise too close to tell if one is within that margin. Signs are counted likewise. A percentage is null where the mean size is within the margin. Agreement between methods doesn't show that they're right.", "quantities": [{"quantity": "the barrier from the lowest earlier minimum on the surface to the saddle, in eV"}, {"quantity": "the largest rise on the whole way from the reactants to the products, any desorption included, in eV"}, {"quantity": "the saddle's energy from the gas, in eV"}, {"quantity": "the adsorption energy, in eV", "methods_and_checks": ["Plane-wave PAW DFT on slabs in VASP 6.6.1, with no zero-point terms. A learned potential proposed the structures, r²SCAN+rVV10 converged them, and any other method is a single point on those. Where 17 saddles from the same search were set against experiments, mostly for small molecules on silicon and metals, r²SCAN+rVV10's energy from the gas was off by 0.38 eV on average (70% of their mean size), and too low in 16. Against seven measured activation energies of eliminations from silanes, halodisilanes and germanes in the gas, r²SCAN+rVV10 with zero-point terms was off by 0.18 eV on average (8%), and missed our mark on the changes between like reactions (0.28 eV off, or about 100% of their mean size). On those molecules ωB97M-V (7%) and CCSD(T) (5%) met our marks. The highest step of one atom's removal didn't predict the measured activation energies of eight whole etches of Si and SiO₂, and missed our mark. Three of those, all by halogens or their atoms, had a stage for which no path to a stable product was found, and the other five were off by 0.8 eV on average (about 80%). These checks, and any counts of repeated searches, are from calculations in our DFT code, another code. The quickest 26 of 28 steps that were searched afresh in both codes had the same sort of outcome, though in one a search found only a part of the path. Their r²SCAN+rVV10 barriers and other energies differed by a mean 0.018 eV (under 2%), and by at most 0.05 eV but for two reaction energies (0.13 and 0.28 eV), whose searches probably found different products. The other 2 weren't compared. RPBE has no dispersion term, so can put a state that dispersion binds, as it does a large adsorbed molecule, far too high. The methods' agreement is therefore also counted without it. A value “on a cluster” is a hybrid's on the slab, corrected to the named method on a cluster that is cut from it, and so isn't independent of that hybrid's."], "agreement": {"margin": 0.03, "all methods but RPBE and ωB97M-V on a cluster": {"on_each_pair's_order": {"agree": 3, "disagree": 0, "too_close_to_tell": 3}}, "all methods": {"on_each_pair's_order": {"agree": 2, "disagree": 3, "too_close_to_tell": 1}}, "HSE06-D3(BJ) against r²SCAN+rVV10": {"on_each_pair's_order": {"agree": 4, "disagree": 0, "too_close_to_tell": 2}, "mean_difference": 0.0825, "mean_absolute_difference_as_percent_of_the_mean_size": 8.0}, "rev-vdW-DF2 against r²SCAN+rVV10": {"on_each_pair's_order": {"agree": 3, "disagree": 0, "too_close_to_tell": 3}, "mean_difference": 0.075, "mean_absolute_difference_as_percent_of_the_mean_size": 7.2}, "RPBE against r²SCAN+rVV10": {"on_each_pair's_order": {"agree": 3, "disagree": 2, "too_close_to_tell": 1}, "mean_difference": 0.703, "mean_absolute_difference_as_percent_of_the_mean_size": 67.9}, "ωB97M-V on a cluster against r²SCAN+rVV10": {"on_each_pair's_order": {"agree": 4, "disagree": 0, "too_close_to_tell": 2}, "mean_difference": 0.11, "mean_absolute_difference_as_percent_of_the_mean_size": 10.6}}}, {"quantity": "the reaction energy, in eV", "methods_and_checks": ["Plane-wave PAW DFT on slabs in VASP 6.6.1, with no zero-point terms. A learned potential proposed the structures, r²SCAN+rVV10 converged them, and any other method is a single point on those. Where 17 saddles from the same search were set against experiments, mostly for small molecules on silicon and metals, r²SCAN+rVV10's energy from the gas was off by 0.38 eV on average (70% of their mean size), and too low in 16. Against seven measured activation energies of eliminations from silanes, halodisilanes and germanes in the gas, r²SCAN+rVV10 with zero-point terms was off by 0.18 eV on average (8%), and missed our mark on the changes between like reactions (0.28 eV off, or about 100% of their mean size). On those molecules ωB97M-V (7%) and CCSD(T) (5%) met our marks. The highest step of one atom's removal didn't predict the measured activation energies of eight whole etches of Si and SiO₂, and missed our mark. Three of those, all by halogens or their atoms, had a stage for which no path to a stable product was found, and the other five were off by 0.8 eV on average (about 80%). These checks, and any counts of repeated searches, are from calculations in our DFT code, another code. The quickest 26 of 28 steps that were searched afresh in both codes had the same sort of outcome, though in one a search found only a part of the path. Their r²SCAN+rVV10 barriers and other energies differed by a mean 0.018 eV (under 2%), and by at most 0.05 eV but for two reaction energies (0.13 and 0.28 eV), whose searches probably found different products. The other 2 weren't compared. RPBE has no dispersion term, so can put a state that dispersion binds, as it does a large adsorbed molecule, far too high. The methods' agreement is therefore also counted without it. A value “on a cluster” is a hybrid's on the slab, corrected to the named method on a cluster that is cut from it, and so isn't independent of that hybrid's."], "agreement": {"margin": 0.03, "all methods but RPBE and ωB97M-V on a cluster": {"on_each_pair's_order": {"agree": 6, "disagree": 0}}, "all methods": {"on_each_pair's_order": {"agree": 4, "disagree": 2}}, "HSE06-D3(BJ) against r²SCAN+rVV10": {"on_each_pair's_order": {"agree": 6, "disagree": 0}, "mean_difference": 0.132, "mean_absolute_difference_as_percent_of_the_mean_size": 46.1}, "rev-vdW-DF2 against r²SCAN+rVV10": {"on_each_pair's_order": {"agree": 6, "disagree": 0}, "mean_difference": 0.0875, "mean_absolute_difference_as_percent_of_the_mean_size": 30.4}, "RPBE against r²SCAN+rVV10": {"on_each_pair's_order": {"agree": 4, "disagree": 2}, "mean_difference": 0.215, "mean_absolute_difference_as_percent_of_the_mean_size": 187.8}, "ωB97M-V on a cluster against r²SCAN+rVV10": {"on_each_pair's_order": {"agree": 6, "disagree": 0}, "mean_difference": 0.01, "mean_absolute_difference_as_percent_of_the_mean_size": 10.4}}}]}